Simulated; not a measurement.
{"formula": "C", "space_group": "Immm", "property": "Bader charges", "method": {"name": "r²SCAN+rVV10, with Bader's analysis of the density", "program": "our DFT code", "known_error": "In our tests on over 100 crystals, our DFT code's and VASP's mean charges of an element differed by 0.01 e in the median, and by about 0.3 e at most, in perchlorates, where our DFT code's match a calculation with all the electrons."}, "notes": ["Sites are numbered by element in the order of the structure's list, and are given only where an element's atoms differ by 0.05 e or more.", "A Bader charge is not an oxidation state: in a salt it's usually smaller, and in an alloy it also counts how the atoms share the space.", "Our own script averages the atoms' charges, and gives any maximum of the density on a bond between two like atoms of a non-metal or metalloid to those atoms.", "The remaining notes are on the crystal's structure and ground state.", "The measured crystal that matches it was made under high pressure, and may be only metastable at normal pressure.", "A real form can lie above another if it is made at high pressure or temperature. DFT can also misrank two forms, as r²SCAN puts rutile above anatase, and hcp Co above bcc."], "caution": "The crystal's structure or ground state is in some doubt; see the notes after the results.", "structure": {"cell": {"a": 9.003, "b": 9.104, "c": 15.003}, "sites": [["C", "8l", 0, 0.0871, 0.053], ["C", "8m", 0.4229, 0, 0.2719], ["C", "8n", 0.4119, 0.412, 0], ["C", "16o", 0.0802, 0.2477, 0.1704], ["C", "16o", 0.1302, 0.1648, 0.0961], ["C", "16o", 0.1574, 0.3723, 0.1985], ["C", "16o", 0.166, 0.1597, 0.4222], ["C", "16o", 0.2133, 0.0807, 0.3491], ["C", "16o", 0.2477, 0.2855, 0.451]], "relaxed_in": "r²SCAN+rVV10", "starting_structure": "a measured one from the Crystallography Open Database"}, "values": {"mean_charges_e": {"C": 0.0}, "charges_of_unlike_sites_e": {"C1": 0.04, "C2": 0.0, "C3": 0.04, "C4": 0.0, "C5": -0.02, "C6": 0.01, "C7": -0.02, "C8": -0.01, "C9": -0.01}, "mean_basin_volumes_Å3": {"C": 9.6}}, "ground_state": {"method": "r²SCAN+rVV10", "program": "our DFT code", "energy_above_hull_meV_per_atom": 426, "magnetic_order": "none"}, "notes_on_the_results": {"notes": ["The basins leave out 6% of the cell, where the density is under 0.001 electrons per bohr³.", "The remaining notes are on the crystal's structure and ground state.", "Another structure of this formula, a measured one (COD 1200018) in space group R-3m, lies 426 meV per atom below the crystal.", "At its size, the gap in r²SCAN+rVV10 is typically 20 to 40% too narrow, by our tests, and can be under half the real one."]}, "run_times": {"this_property": ["Our DFT code, r²SCAN+rVV10 single point with Bader charges (60 atoms, 72 k-points): 33 s on 16 vCPUs (AMD EPYC)."]}}